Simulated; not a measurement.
{"formula": "K2Zn3AlF12", "space_group": "R-3m", "property": "Bader charges", "method": {"name": "r²SCAN, with Bader's analysis of the density", "program": "our DFT code", "known_error": "In our tests on over 100 crystals, our DFT code's and VASP's mean charges of an element differed by 0.01 e in the median, and by about 0.3 e at most, in perchlorates, where our DFT code's match a calculation with all the electrons."}, "notes": ["Sites are numbered by element in the order of the structure's list, and are given only where an element's atoms differ by 0.05 e or more.", "A Bader charge is not an oxidation state: in a salt it's usually smaller, and in an alloy it also counts how the atoms share the space.", "Our own script averages the atoms' charges, and gives any maximum of the density on a bond between two like atoms of a non-metal or metalloid to those atoms.", "Electrons between the atoms, as in an electride, count as an atom's unless the density has a maximum there.", "The remaining notes are on the crystal's structure and ground state.", "Without a U, r²SCAN can turn an insulating oxide or halide with moments into a metal.", "r²SCAN can give a metal moments that are too large, or that the real one lacks, and can choose the wrong order."], "caution": "The crystal's structure or ground state is in some doubt; see the notes after the results.", "structure": {"cell": {"a": 7.129, "c": 17.664}, "sites": [["K", "6c", 0, 0, 0.3426], ["Zn", "9d", 0.5, 0, 0.5], ["Al", "3a", 0, 0, 0], ["F", "18h", 0.1211, 0.8789, 0.9433], ["F", "18h", 0.1289, 0.8711, 0.198]], "relaxed_in": "r²SCAN", "starting_structure": "a calculated one from the Alexandria database"}, "values": {"mean_charges_e": {"K": 0.94, "Zn": 1.63, "Al": 2.64, "F": -0.78}, "charges_of_unlike_sites_e": {"F1": -0.85, "F2": -0.71}, "mean_basin_volumes_Å3": {"K": 23.2, "Zn": 7.9, "Al": 3.0, "F": 14.8}}, "ground_state": {"method": "r²SCAN", "program": "our DFT code", "energy_above_hull_meV_per_atom": 22, "magnetic_order": "ferromagnetic", "kind_of_order_is_decided_in_this_method": false}, "notes_on_the_results": {"notes": ["The basins leave out 3% of the cell, where the density is under 0.001 electrons per bohr³.", "The remaining notes are on the crystal's structure and ground state.", "The crystal's relaxation moved far from the starting structure.", "The magnetic order is undecided, since a rougher run with opposed spins, which are slight within the atomic spheres, ended near or below parallel spins and wasn't followed up."]}, "run_times": {"this_property": ["Our DFT code, r²SCAN single point with Bader charges (18 atoms, 7×7×7 k-mesh, spin-polarised): 45 s on 16 vCPUs (Intel Xeon)."]}}